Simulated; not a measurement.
{"formula": "ZnMnRuO6", "space_group": "P4_2nm", "property": "electronic permittivity and Born charges", "method": {"name": "HSE06 perturbation theory, with the ions held, on the structure from r²SCAN+U (U = 1.7 eV on Mn), in its magnetic order", "program": "dft", "known_error": "In our tests of HSE06 on 15 magnetic insulators, beside four in which it gave no value or didn't finish, the electronic permittivity was typically 6% from the measured one, and no crystal's mean error was much over 10%, except in two compounds of Eu, whose values were 20 and 51% too high, but no tested crystal had a moment on a 4d or 5d metal."}, "notes": ["The indices and the reflectance, at normal incidence, hold well below the gap and above the vibrations, and the polarisability is by Clausius and Mossotti's relation. A single permittivity is a mean over directions, and the single index and the reflectance follow from the mean electronic permittivity. The principal indices are listed lowest first, and the birefringence is their spread.", "Tensors have x along a and y in the plane of a and b, and a Born tensor is that of the atom at its site's listed position, with a row for each direction of the field. An element's sites are numbered in the structure's order.", "The structure's stability wasn't tested in HSE06.", "The remaining notes are on the crystal's structure and ground state.", "r²SCAN+U can choose the wrong magnetic order, or give one to a crystal that really has none."], "caution": "Some of these results are doubtful; see the notes after them.", "values": {"electronic_permittivity": 12.6, "refractive_index": 3.55, "principal_refractive_indices": [3.342, 3.654, 3.654], "birefringence": 0.313, "reflectance_below_the_gap": 0.314, "electronic_polarisability_Å3_per_formula_unit": 17.3, "electronic_permittivity_tensor": [[13.4, 0, 0], [0, 13.4, 0], [0, 0, 11.2]], "born_charges_e": [{"site": "Zn", "mean": 3.26, "tensor": [[3.39, 0.27, 0], [0.27, 3.39, 0], [0, 0, 2.98]]}, {"site": "Mn", "mean": 6.83, "tensor": [[7.01, -0.06, 0], [-0.06, 7.01, 0], [0, 0, 6.48]]}, {"site": "Ru", "mean": 7.45, "tensor": [[6.61, 0.06, 0], [0.06, 6.61, 0], [0, 0, 9.13]]}, {"site": "O1", "mean": -2.7, "tensor": [[-1.78, -0.72, -0.07], [-0.72, -1.78, -0.07], [0.34, 0.34, -4.55]]}, {"site": "O2", "mean": -3.14, "tensor": [[-3.28, -2.06, -1.93], [-2.06, -3.28, -1.93], [-1.0, -1.0, -2.88]]}, {"site": "O3", "mean": -2.93, "tensor": [[-3.45, -2.25, 0.48], [-2.25, -3.45, 0.48], [0.73, 0.73, -1.87]]}]}, "structure": {"cell": {"a": 4.513, "c": 8.928}, "sites": [["Zn", "2a", 0, 0, 0], ["Mn", "2a", 0, 0, 0.3342], ["Ru", "2a", 0, 0, 0.6697], ["O", "4c", 0.1863, 0.1863, 0.4986], ["O", "4c", 0.2074, 0.2074, 0.8232], ["O", "4c", 0.2037, 0.2037, 0.1744]], "relaxed_in": "r²SCAN+U (U = 1.7 eV on Mn)", "starting_structure": "a calculated one from the Alexandria database"}, "ground_state": {"method": "r²SCAN+U", "program": "dft", "energy_above_hull_meV_per_atom": 73, "magnetic_order": "antiferromagnetic"}, "notes_on_the_results": {"notes": ["Where the gap without exact exchange is narrow or closed, as it is here, HSE06's electronic permittivity can be far off.", "The remaining notes are on the crystal's structure and ground state.", "The crystal has moments on Ru, which has no U, and in our tests on such compounds so narrow a gap in r²SCAN+U was typically a seventh of HSE06's.", "The ground state leaves out spin–orbit coupling, which is strong on Ru, and can change or remove the moments, and with them the order and any gap."]}, "run_times": {"this_property": ["HSE06 single point (36 atoms, 32 k-points, spin-polarised): 11 min on 16 vCPUs (Intel Xeon).", "HSE06 DFPT permittivity and Born charges with their ground state (36 atoms, 32 k-points, further k-points of its own for the field's response, spin-polarised): 63 min on 32 vCPUs (Intel Xeon).", "Together these used 36 vCPU-hours."]}}